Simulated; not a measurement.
{"formula": "CdBeTe2", "space_group": "P-4m2", "property": "Bader charges", "method": {"name": "r²SCAN+rVV10, with Bader's analysis of the density", "program": "our DFT code", "known_error": "In our tests on over 100 crystals, our DFT code's and VASP's mean charges of an element differed by 0.01 e in the median, and by about 0.3 e at most, in perchlorates, where our DFT code's match a calculation with all the electrons."}, "notes": ["A Bader charge is not an oxidation state: in a salt it's usually smaller, and in an alloy it also counts how the atoms share the space.", "Our own script averages the atoms' charges, and gives any maximum of the density on a bond between two like atoms of a non-metal or metalloid to those atoms.", "The values leave out spin–orbit coupling.", "The remaining notes are on the crystal's structure and ground state.", "The gap in r²SCAN+rVV10 is typically 20 to 30% too narrow, by our tests.", "With spin–orbit coupling a gap in r²SCAN+rVV10 is usually too narrow, so it needn't be nearer the real one than the gap without."], "structure": {"cell": {"a": 4.233, "c": 6.265}, "sites": [["Cd", "1a", 0, 0, 0], ["Be", "1c", 0.5, 0.5, 0.5], ["Te", "2g", 0, 0.5, 0.2901]], "relaxed_in": "r²SCAN+rVV10", "starting_structure": "a calculated one from the Open Quantum Materials Database"}, "values": {"mean_charges_e": {"Cd": 0.57, "Be": 1.55, "Te": -1.06}, "mean_basin_volumes_Å3": {"Cd": 23.6, "Be": 3.3, "Te": 42.7}}, "ground_state": {"method": "r²SCAN+rVV10", "program": "our DFT code", "energy_above_hull_meV_per_atom": 57, "magnetic_order": "none"}, "notes_on_the_results": {"notes": ["The remaining notes are on the crystal's structure and ground state.", "Another structure of this formula, one built by analogy in space group I-42d, lies 39 meV per atom below the crystal."]}, "run_times": {"this_property": ["Our DFT code, r²SCAN+rVV10 single point with Bader charges (4 atoms, 384 k-points): 11 s on 4 vCPUs (AMD EPYC)."]}}